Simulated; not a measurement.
{"formula": "NaLiZnF4", "space_group": "Cmcm", "property": "refractive index and optical absorption", "method": {"name": "r²SCAN by independent particles, moved to HSE06's gap, without excitons, local fields, phonons or spin–orbit coupling", "program": "dft", "known_error": "In our tests on 54 crystals with direct gaps over 1.2 eV, it missed the refractive index measured below the gap by 3% on average, while Abbe numbers were about a quarter too high, and absorption near the edge was often only half the measured."}, "notes": ["The onsets rest on HSE06's gap, which is too narrow in such halides, and leave out excitons, which lower a real edge and so take back part of that error. In our tests on five, that gap lay from 1.5 eV under the measured edge of absorption to 0.3 above it.", "The remaining notes are on the crystal's structure and ground state.", "The gap of a halide in r²SCAN is typically 25 to 35% too narrow, by our tests."], "structure": {"cell": {"a": 5.956, "b": 9.181, "c": 6.37}, "sites": [["Na", "4a", 0, 0, 0], ["Li", "4c", 0, 0.3503, 0.25], ["Zn", "4c", 0, 0.6499, 0.25], ["F", "8f", 0, 0.2466, 0.0046], ["F", "8g", 0.2265, 0.4974, 0.25]], "relaxed_in": "r²SCAN", "starting_structure": "a calculated one from the Alexandria database"}, "values": {"refractive_index_at_long_wavelengths": 1.38, "electronic_permittivity": 1.9, "refractive_index_at_589_nm": 1.39, "refractive_index_at_589_nm_by_polarisation": {"along a": 1.37, "along b": 1.39, "along c": 1.39}, "birefringence_at_long_wavelengths": 0.018, "birefringence_at_589_nm": 0.019, "abbe_number": 86, "onset_of_direct_absorption_at_1_per_μm_eV": 7.35, "onset_above_band_gap_eV": 0.03, "onset_of_direct_absorption_at_10_per_μm_eV": 7.9, "direct_absorption_at_589_nm_per_μm": 0, "efficiency_of_an_ideal_solar_cell_0.5_μm_thick_by_direct_absorption_percent": 0.0}, "ground_state": {"method": "r²SCAN", "program": "dft", "energy_above_hull_meV_per_atom": 80, "magnetic_order": "none"}, "notes_on_the_results": {"notes": ["Every transition is moved up by 1.65 eV, which makes the least direct gap 7.32 eV, as in HSE06. That is also its band gap.", "The transition across r²SCAN's least direct gap, at Γ, is allowed: its Kane energy 2|p|²/m is 1.14 eV, as a mean over polarisations (3.4 along a, 0.00 along b and 0.00 along c). Another strong transition lies only 0.06 eV higher, and isn't counted.", "Some polarisation reaches 1 per μm at 7.32 eV, and at 7.41 eV all of them do, a spread of 0.09 eV. By axis, it is first reached at 7.32 eV along a, 7.41 eV along b and 7.36 eV along c.", "Up to 14 eV, the mean ε₂, smoothed by 0.1 eV, has peaks of 0.86 at 9.8 eV and 1.8 at 13.1 eV."]}, "run_times": {"this_property": ["HSE06 single point with band energies (14 atoms, 36 k-points, bands at 3 k-points): 17 s on 16 vCPUs (Intel Xeon).", "r²SCAN single point with independent-particle optics (14 atoms, 90 k-points, 94 bands, k·p interpolation between the k-points): 51 s on 4 vCPUs (Intel Xeon).", "r²SCAN single point with independent-particle optics (14 atoms, 90 k-points, 1 k-point for the optics, 28 empty bands): 16 s on 4 vCPUs (Intel Xeon).", "Together these used 9.0 vCPU-minutes."]}}